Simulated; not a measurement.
{"formula": "Sc3GaO", "space_group": "C2/m", "property": "relaxed structure and formation energy", "method": {"name": "r²SCAN", "program": "dft", "known_error": "On compounds other than oxides and halides in our tests, it missed measured formation enthalpies by 0.06 eV per atom and volumes by 1.6% on average. Its competing phases and elements may have used any of our builds. Put on one zero, their energies agreed within 0.13 meV per atom in nine of ten, but about one magnetic run in fifty ended in another state."}, "notes": ["The hull is built from a list of measured and predicted phases of these elements, in the same method. Most of those were relaxed by a learned potential and then loosely by DFT, which in a few left the potential's cell as it was.", "In our tests the cohesive energies of 22 transition metals missed by 0.4 eV per atom on average, and a compound carries its elements' errors in proportion.", "The states at the Fermi level are averaged over about 0.1 eV.", "A label such as Sc1 counts that element's sites, in the structure's order.", "The formation energy is relative to hcp Sc (ferromagnetic in r²SCAN, unlike the real metal; the moments lower that metal by about 40 meV per Sc atom), α-Ga and O₂ molecules."], "caution": "Some of these results are doubtful; see the notes after them.", "values": {"formation_energy_eV_per_atom": -1.554, "energy_above_hull_meV_per_atom": 85, "cohesive_energy_eV_per_atom": 5.11, "band_gap_eV": 0.0, "states_at_fermi_level_per_eV_per_atom": 0.5, "unenhanced_sommerfeld_coefficient_mJ_per_K2_per_mol_of_atoms": 1.17, "density_g_per_cm3": 4.08, "volume_Å3_per_atom": 17.95, "magnetic_order": "none", "dimensions_of_bonding": 3, "is_polar": false, "nearest_neighbours_Å": {"Sc–O": 2.05, "Sc–Ga": 2.82}, "neighbours": {"Sc1": "2 O at 2.09 Å (180° apart), 4 Ga at 3.00 Å and 10 Sc (4 at 3.07 and 6 at 3.46 to 3.75 Å)", "Sc2": "4 Ga at 2.85 Å and 8 Sc (4 at 3.32, 2 at 3.53 and 2 at 3.67 Å)", "Sc3": "1 O at 2.06 Å, 2 Ga at 2.85 and 3.10 Å and 9 Sc at 3.03 to 3.53 Å", "Sc4": "3 O (1 at 2.05 and 2 at 2.27 Å), 2 Ga at 2.82 and 2.87 Å and 7 Sc (6 at 3.04 to 3.10 and 1 at 3.52 Å)", "Ga": "8 Sc at 2.82 to 3.10 Å", "O": "5 Sc at 2.05 to 2.27 Å [OSc₅ trigonal bipyramid]"}, "shortest_distances_of_other_pairs_Å": {"Ga–Ga": 3.46}, "lowest_mixture_of_other_formulas": [{"formula": "Sc2Ga", "space_group": "P6_3/mmc", "share_of_atoms": 0.6, "formation_energy_eV_per_atom": -0.543, "structure_is_by_analogy": true}, {"formula": "Sc2O3", "space_group": "Ia-3", "share_of_atoms": 0.333, "formation_energy_eV_per_atom": -3.857, "structure_is_from": "the Materials Project"}, {"formula": "Sc", "share_of_atoms": 0.067}], "energy_above_that_mixture_meV_per_atom": 58}, "structure": {"cell": {"a": 11.411, "b": 4.535, "c": 7.345, "beta": 109.18}, "sites": [["Sc", "2a", 0, 0, 0], ["Sc", "2c", 0, 0, 0.5], ["Sc", "4i", 0.2754, 0, 0.3813], ["Sc", "4i", 0.3088, 0, 0.9223], ["Ga", "4i", 0.4835, 0, 0.7261], ["O", "4i", 0.1937, 0, 0.0862]], "relaxed_in": "r²SCAN", "before_relaxation": {"source": "a calculated one from the Alexandria database", "space_group": "C2/m", "cell": {"a": 11.45, "b": 4.559, "c": 7.417, "beta": 109.3}, "sites": [["Sc", "2a", 0, 0, 0], ["Sc", "2c", 0, 0, 0.5], ["Sc", "4i", 0.2765, 0, 0.3817], ["Sc", "4i", 0.3079, 0, 0.9216], ["Ga", "4i", 0.4834, 0, 0.7266], ["O", "4i", 0.1941, 0, 0.0874]]}}, "notes_on_the_results": {"notes": ["DFT reaches this structure both by itself and after a learned potential has taken the relaxation's first steps. No distortion of lower symmetry was looked for, except any that an order of spins or orbitals brings, so the crystal may be unstable against one.", "Through its 2 O, Sc1 shares corners with 8 Sc (Sc–O–Sc 89 to 130°). Through its 1 O, Sc3 shares corners with 4 Sc (Sc–O–Sc 92 to 117°). Through its 3 O, Sc4 shares edges with 2 Sc, and corners with 8 Sc (Sc–O–Sc 89 to 177°). That count leaves out Ga.", "The crystal lies 85 meV per atom above another structure of this formula, one from OQMD in space group Pm-3m. That structure has a formation energy of −1.639 eV per atom and 16.3 Å³ per atom, and is listed with 5 atoms in its primitive cell. On its own mesh of k-points, that structure's gap is zero in r²SCAN.", "No lower state came from starting with parallel spins."]}, "run_times": {"relaxation_and_ground_state": ["The learned potential PET-MAD, first guess at the structure, which DFT may not use (10 atoms): 15 s on 4 vCPUs (AMD EPYC).", "r²SCAN single point, 3 runs (10 atoms): from 18 s (200 k-points, light settings) to 32 s (50 k-points, spin-polarised) on 4 vCPUs (Intel Xeon), summing to 74 s.", "r²SCAN single point, 3 runs (10 atoms): from 11 s (525 k-points) to 12 s (200 k-points, spin-polarised, light settings) on 16 vCPUs (Intel Xeon), summing to 35 s.", "r²SCAN relaxation, 2 runs (10 atoms, 7 steps): 19 s (240 k-points) and 28 s (525 k-points) on 16 vCPUs (Intel Xeon).", "r²SCAN relaxation (10 atoms, 72 k-points, 4 steps): 22 s on 4 vCPUs (Intel Xeon).", "r²SCAN single point with band energies (10 atoms, 240 k-points, bands at 386 k-points): 15 s on 16 vCPUs (Intel Xeon).", "Together these used 33 vCPU-minutes."]}}